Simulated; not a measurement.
{"formula": "CsSmP4O12", "space_group": "P2_1/c", "property": "elastic stiffness", "method": {"name": "r²SCAN, from the stresses under strains of about 1% with the atoms relaxed, at 0 K", "program": "our DFT code", "known_error": "In our tests of r²SCAN on semiconductors and insulators without moments, the bulk modulus was typically 6% from the measured one (167 crystals), and the shear modulus 4%, mostly too high (57)."}, "notes": ["The constants are the independent ones, in Voigt's notation, with x along a and y in the plane of a and b.", "The first three moduli are a polycrystal's, as Hill's means of Reuss's and Voigt's bounds, and they give the sound speeds and the Debye temperature. The hydrostatic bulk modulus is a single crystal's, in the limit of zero pressure. The minimum conductivity is Cahill's estimate of what vibrations alone would carry in the same solid fully disordered, at high temperature, and isn't the crystal's.", "An elastically stable crystal can still have unstable vibrations.", "With 4f held in the core, any softening from those electrons' order or their response to a strain is left out. In our tests on 19 such crystals of trivalent lanthanides, eight of them elements, the bulk modulus was typically 4% from the measured one.", "The remaining notes are on the crystal's structure and ground state.", "Sm is calculated as trivalent, with its 4f electrons held in the core, so their moment and levels are left out. Its PAW file is pslibrary's, regenerated with an added f projector that was set by agreement with VASP.", "Sm's empty 4f level may really lie below the conduction band, and narrow the gap.", "The gap in r²SCAN is usually too narrow, unless a real 4f level lies inside it."], "structure": {"cell": {"a": 10.403, "b": 8.998, "c": 12.971, "beta": 123.85}, "sites": [["Cs", "4e", 0.2232, 0.0639, 0.0407], ["Sm", "4e", 0.3168, 0.7266, 0.8187], ["P", "4e", 0.0313, 0.0283, 0.2858], ["P", "4e", 0.1993, 0.6058, 0.0263], ["P", "4e", 0.3265, 0.1743, 0.3665], ["P", "4e", 0.3867, 0.0933, 0.7419], ["O", "4e", 0.0431, 0.5423, 0.905], ["O", "4e", 0.0768, 0.5824, 0.7258], ["O", "4e", 0.1244, 0.5966, 0.2939], ["O", "4e", 0.1598, 0.1579, 0.3469], ["O", "4e", 0.1616, 0.7081, 0.0961], ["O", "4e", 0.2669, 0.0491, 0.5997], ["O", "4e", 0.2788, 0.2068, 0.7575], ["O", "4e", 0.2991, 0.6627, 0.9863], ["O", "4e", 0.3712, 0.0337, 0.3342], ["O", "4e", 0.4232, 0.5381, 0.3234], ["O", "4e", 0.4296, 0.2453, 0.4898], ["O", "4e", 0.4832, 0.6784, 0.7462]], "relaxed_in": "r²SCAN", "starting_structure": "a calculated one from the Materials Project"}, "values": {"bulk_modulus_GPa": 60.5, "shear_modulus_GPa": 37.5, "young_modulus_GPa": 93.3, "poisson_ratio": 0.24, "elastically_stable": true, "elastic_constants_GPa": {"C11": 93.0, "C12": 36.7, "C13": 33.6, "C22": 110, "C23": 48.3, "C33": 123, "C44": 50.2, "C55": 34.9, "C66": 41.5, "C15": -7.5, "C25": -15.0, "C35": -7.1, "C46": -14.8}, "density_g_per_cm3": 3.95, "hydrostatic_bulk_modulus_GPa": 58.4, "bulk_modulus_bounds_GPa": [58.4, 62.6], "shear_modulus_bounds_GPa": [35.9, 39.1], "universal_anisotropy_index": 0.52, "bulk_over_shear_modulus": 1.61, "young_moduli_along_x_y_z_GPa": [77.6, 80.7, 98.3], "linear_compressibilities_along_x_y_z_per_TPa": [7.48, 5.41, 4.23], "longitudinal_sound_speed_km_per_s": 5.29, "transverse_sound_speed_km_per_s": 3.08, "mean_sound_speed_km_per_s": 3.42, "debye_temperature_K": 423, "minimum_lattice_thermal_conductivity_W_per_m_K": 1.1}, "ground_state": {"method": "r²SCAN", "program": "our DFT code", "energy_above_hull_meV_per_atom": 0, "magnetic_order_without_4f_moments": "none"}, "run_times": {"this_property": ["Our DFT code, r²SCAN relaxation in a fixed cell for the elastic constants, 9 runs (72 atoms, 24 k-points): from 23 s (2 steps) to 3.5 min (7 steps) on 16 vCPUs, summing to 17 min."]}}